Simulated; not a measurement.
{"series": "Capture at the levels of v_O in orthorhombic Si₂N₂O", "what_changes": "the charge", "about": "These values are gathered from the members' own records, and the series may have further members that aren't given here. A pair of members is compared in the methods that have both. The methods disagree on it if two put it in opposite orders, each by more than any stated margin, and it's otherwise too close to tell if one is within that margin. Signs are counted likewise. A percentage is null where the mean size is within the margin. Agreement between methods doesn't show that they're right.", "quantities": [{"quantity": "the level above the valence band, in eV", "methods_and_checks": ["DFT, in supercells of 120 to 224 sites, with the screened hybrid HSE06, r²SCAN with 1/ε∞ of exact exchange (DD-r²SCAN), the middle-range hybrid HISS and plain r²SCAN. Each has its own band edges and its own curves, along the line between the two charges' minima. A small v is a vacancy. HSE06's levels passed their lab check, missing 55 measured ones, mostly in Si, Ge and GaN, by 0.13 eV on average (10% of the gap), while HISS's and r²SCAN's failed it. HSE06's differences within a host missed by 0.14 eV, nearly their own mean size, its only three in oxides were about 0.4 eV too shallow, and no gate oxide or silicon nitride was checked."], "members": [{"member": "(+2/+1)", "note": "+1 is never the stable charge.", "HSE06": 1.67, "DD-r²SCAN": 2.55, "HISS": 2.29, "r²SCAN": 0.89}, {"member": "(+1/0)", "note": "+1 is never the stable charge.", "HSE06": 0.98, "DD-r²SCAN": 1.99, "HISS": 1.54, "r²SCAN": 0.44}, {"member": "(0/-1)", "HSE06": 5.73, "DD-r²SCAN": 6.68, "HISS": 6.4, "r²SCAN": 5.02}, {"member": "(-1/-2)", "note": "Its own record has further notes.", "HSE06": 6.23, "DD-r²SCAN": 7.33, "HISS": 6.99, "r²SCAN": 5.58}], "agreement": {"margin": 0.03, "all methods": {"on_each_member's_sign": {"agree": 4, "disagree": 0}, "on_each_pair's_order": {"agree": 6, "disagree": 0}}, "DD-r²SCAN against HSE06": {"on_each_member's_sign": {"agree": 4, "disagree": 0}, "on_each_pair's_order": {"agree": 6, "disagree": 0}, "mean_difference": 0.985, "mean_absolute_difference_as_percent_of_the_mean_size": 27.0, "mean_absolute_difference_in_changes_between_members_as_percent_of_their_mean_size": 3.6}, "HISS against HSE06": {"on_each_member's_sign": {"agree": 4, "disagree": 0}, "on_each_pair's_order": {"agree": 6, "disagree": 0}, "mean_difference": 0.652, "mean_absolute_difference_as_percent_of_the_mean_size": 17.9, "mean_absolute_difference_in_changes_between_members_as_percent_of_their_mean_size": 3.3}, "r²SCAN against HSE06": {"on_each_member's_sign": {"agree": 4, "disagree": 0}, "on_each_pair's_order": {"agree": 6, "disagree": 0}, "mean_difference": -0.67, "mean_absolute_difference_as_percent_of_the_mean_size": 18.3, "mean_absolute_difference_in_changes_between_members_as_percent_of_their_mean_size": 3.9}}}, {"quantity": "the mean of the two charges' relaxation energies, in eV", "methods_and_checks": ["DFT, in supercells of 120 to 224 sites, with the screened hybrid HSE06, r²SCAN with 1/ε∞ of exact exchange (DD-r²SCAN), the middle-range hybrid HISS and plain r²SCAN. Each has its own band edges and its own curves, along the line between the two charges' minima. A small v is a vacancy. These missed their lab check: 20 in HSE06, mostly in GaN, were too large by 0.17 eV on average (53% of their mean), as an offset and not a factor, though changes within a host were good to 28%."], "members": [{"member": "(+2/+1)", "note": "+1 is never the stable charge.", "HSE06": 2.14, "DD-r²SCAN": 2.2, "HISS": 2.27, "r²SCAN": 1.96}, {"member": "(+1/0)", "note": "+1 is never the stable charge. r²SCAN's rests on an extended curve.", "HSE06": 1.55, "DD-r²SCAN": 1.77, "HISS": 1.8, "r²SCAN": 1.4}, {"member": "(0/-1)", "HSE06": 0.99, "DD-r²SCAN": 1.11, "HISS": 1.08, "r²SCAN": 0.98}, {"member": "(-1/-2)", "note": "Its own record has further notes.", "HSE06": 1.38, "DD-r²SCAN": 1.49, "HISS": 1.5, "r²SCAN": 1.33}], "agreement": {"margin": 0.03, "all methods": {"on_each_member's_sign": {"agree": 4, "disagree": 0}, "on_each_pair's_order": {"agree": 6, "disagree": 0}}, "DD-r²SCAN against HSE06": {"on_each_member's_sign": {"agree": 4, "disagree": 0}, "on_each_pair's_order": {"agree": 6, "disagree": 0}, "mean_difference": 0.128, "mean_absolute_difference_as_percent_of_the_mean_size": 8.4, "mean_absolute_difference_in_changes_between_members_as_percent_of_their_mean_size": 13.5}, "HISS against HSE06": {"on_each_member's_sign": {"agree": 4, "disagree": 0}, "on_each_pair's_order": {"agree": 6, "disagree": 0}, "mean_difference": 0.148, "mean_absolute_difference_as_percent_of_the_mean_size": 9.7, "mean_absolute_difference_in_changes_between_members_as_percent_of_their_mean_size": 13.5}, "r²SCAN against HSE06": {"on_each_member's_sign": {"agree": 4, "disagree": 0}, "on_each_pair's_order": {"agree": 6, "disagree": 0}, "mean_difference": -0.0975, "mean_absolute_difference_as_percent_of_the_mean_size": 6.4, "mean_absolute_difference_in_changes_between_members_as_percent_of_their_mean_size": 16.9}}}, {"quantity": "the classical barrier to capturing an electron, in eV, where the level is in the gap and the curves give one under 2.5", "methods_and_checks": ["DFT, in supercells of 120 to 224 sites, with the screened hybrid HSE06, r²SCAN with 1/ε∞ of exact exchange (DD-r²SCAN), the middle-range hybrid HISS and plain r²SCAN. Each has its own band edges and its own curves, along the line between the two charges' minima. A small v is a vacancy. These missed their lab check: half of 16 in HSE06 were 0.12 to 2.3 eV where the measured activation energy is under 0.09, so a high one doesn't show that the real capture is slow."], "members": [{"member": "(+2/+1)", "note": "+1 is never the stable charge. HSE06's, DD-r²SCAN's, HISS's and r²SCAN's rest on an extended curve."}, {"member": "(+1/0)", "note": "+1 is never the stable charge. HSE06's and DD-r²SCAN's rest on an extended curve."}, {"member": "(0/-1)", "note": "DD-r²SCAN's rests on an extended curve.", "HSE06": 0.0, "DD-r²SCAN": 0.04, "HISS": 0.0, "r²SCAN": 0.03}, {"member": "(-1/-2)", "note": "Its own record has further notes.", "DD-r²SCAN": 0.08}]}, {"quantity": "the classical barrier to capturing a hole, in eV, where the level is in the gap and the curves give one under 2.5", "methods_and_checks": ["DFT, in supercells of 120 to 224 sites, with the screened hybrid HSE06, r²SCAN with 1/ε∞ of exact exchange (DD-r²SCAN), the middle-range hybrid HISS and plain r²SCAN. Each has its own band edges and its own curves, along the line between the two charges' minima. A small v is a vacancy. These missed their lab check: half of 16 in HSE06 were 0.12 to 2.3 eV where the measured activation energy is under 0.09, so a high one doesn't show that the real capture is slow."], "members": [{"member": "(+2/+1)", "note": "+1 is never the stable charge.", "HSE06": 0.02, "DD-r²SCAN": 0.04, "HISS": 0.0}, {"member": "(+1/0)", "note": "+1 is never the stable charge. DD-r²SCAN's and r²SCAN's rest on an extended curve.", "HSE06": 0.03, "DD-r²SCAN": 0.05, "HISS": 0.0}, {"member": "(0/-1)", "note": "HSE06's is over 2.5."}, {"member": "(-1/-2)", "note": "Its own record has further notes. HSE06's is over 2.5."}]}]}